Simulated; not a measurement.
{"formula": "Cs2U3MoO12", "space_group": "R-3m", "property": "refractive index and optical absorption", "method": {"name": "r²SCAN+U by independent particles, moved to HSE06's gap, without excitons, local fields, phonons or spin–orbit coupling", "program": "dft", "known_error": "We have no test on magnets, and in our tests on 54 other crystals with direct gaps over 1.2 eV, it missed the refractive index measured below the gap by 3% on average."}, "notes": ["In a magnet one shift for all transitions is crude, and those within an ion's own shell, which colour many such crystals, are missing. With uranium, spin–orbit coupling could lower the edge by anything from almost nothing to about 1.2 eV, and no value from this spectrum is corrected for that. If p, d or f levels of uranium form a band edge, spin–orbit coupling mixes them, which can brighten a weak or forbidden transition, though not one that parity forbids. r²SCAN+U misplaces the f levels of uranium, so the transitions from or to them are unreliable.", "Spin–orbit coupling, which is left out, may change the gap and this spectrum.", "The onsets share the error of HSE06's gap. In our one test on a magnet of a 4d or 5d metal HSE06's gap was about 2 eV wider than the measured one, and in 44 magnetic insulators of 3d metals it missed by 0.7 eV on average.", "The remaining notes are on the crystal's structure and ground state.", "The gap in r²SCAN+U may be too narrow, but a U on Mo or W can also open a gap in a crystal that is really a metal.", "r²SCAN+U can choose the wrong magnetic order, or give one to a crystal that really has none."], "caution": "Some of these results are doubtful; see the notes after them.", "values": {"refractive_index_at_long_wavelengths": 2.23, "electronic_permittivity": 4.96, "refractive_index_at_589_nm": 2.55, "refractive_index_at_589_nm_by_polarisation": {"across c": 2.25, "along c": 3.07}, "birefringence_at_long_wavelengths": 0.109, "birefringence_at_589_nm": 0.82, "abbe_number": null, "onset_of_direct_absorption_at_1_per_μm_eV": 1.67, "onset_above_band_gap_eV": 0.6, "onset_of_direct_absorption_at_10_per_μm_eV": 2.24, "direct_absorption_at_589_nm_per_μm": 3.8, "efficiency_of_an_ideal_solar_cell_0.5_μm_thick_by_direct_absorption_percent": 16.8}, "structure": {"cell": {"a": 7.897, "c": 18.353}, "sites": [["Cs", "6c", 0, 0, 0.372], ["U", "9d", 0.5, 0, 0.5], ["Mo", "3a", 0, 0, 0], ["O", "18h", 0.1204, 0.8796, 0.9371], ["O", "18h", 0.127, 0.873, 0.1934]], "relaxed_in": "r²SCAN+U (U = 1 eV on uranium and 2.7 eV on Mo)", "starting_structure": "a calculated one from the Alexandria database"}, "ground_state": {"method": "r²SCAN+U", "program": "dft", "energy_above_hull_meV_per_atom": 67, "magnetic_order": "ferromagnetic"}, "notes_on_the_results": {"notes": ["Every transition is moved up by 0.49 eV, which makes the least direct gap 1.45 eV, as in HSE06. The band gap in HSE06 is 1.07 eV, and without phonons nothing is absorbed between the two.", "The transition across r²SCAN+U's least direct gap, at Γ, is forbidden or nearly so: its Kane energy 2|p|²/m is under 0.01 eV. The first transition at that point whose mean Kane energy is 1 eV or more lies 0.67 eV higher.", "The polarisations' onsets lie close together: their spread, from where one reaches 1 per μm to where all do, is 0.04 eV.", "Up to 8 eV, the mean ε₂, smoothed by 0.1 eV, has peaks of 2.7 at 2.4 eV, 4.0 at 3.8 eV and 4.2 at 6.5 eV.", "Light of 589 nm lies above the direct gap, so the index there is the real part of a complex one, which we haven't tested and which can change fast with the wavelength. The mean index doesn't rise from 656 nm to 486, where it is 2.43 and 2.02, so it has no Abbe number.", "Sunlight (AM1.5G) offers 44.8 mA/cm² above the band gap of 1.07 eV, of which a film 500 nm thick on a mirror, with no reflection at its front, absorbs 23.9 by direct transitions. With only the radiative loss of a perfect absorber with that gap, a film's efficiency would be 16.8%. With so indirect a gap a real film also absorbs with a phonon's help, as silicon does, and could be far more efficient.", "HSE06 can hold up moments and open a false gap in a compound of a 4d or 5d metal that is really a metal, as many ruthenates and molybdates are."]}, "run_times": {"this_property": ["HSE06 single point with band energies, 3 runs (18 atoms, 3×3×3 k-mesh, spin-polarised): from 2.6 min (bands at 3 k-points) to 3.3 min (bands at 1 k-point) on 16 vCPUs, summing to 8.8 min.", "PBEsol+U single point, 3 runs (18 atoms, 2×2×2 k-mesh, spin-polarised): 16 to 45 s each on 4 vCPUs (AMD EPYC), summing to 78 s.", "PBEsol+U search for the lowest filling of the orbitals (18 atoms, 2×2×2 k-mesh, spin-polarised, light settings): 90 s on 4 vCPUs (AMD EPYC).", "r²SCAN+U single point with independent-particle optics, 2 runs (18 atoms, 256 k-points, spin-polarised): 76 s (1 k-point for the optics, 66 empty bands) and 35 min (107 empty bands, k·p interpolation between the k-points) on 16 vCPUs (Intel Xeon).", "Together these used 12 vCPU-hours."]}}